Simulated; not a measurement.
{"formula": "Sc4AuGeO", "space_group": "Cmcm", "property": "electric field gradients and quadrupole couplings", "method": {"name": "r²SCAN", "program": "dft", "known_error": "These runs use's own PAW data, which differ from the ground state's."}, "notes": ["The gradients are for atoms at rest. Vzz is the tensor's principal value of largest size. A coupling is the size of eQVzz/h, for the isotope's tabulated quadrupole moment Q (Stone, IAEA, INDC(NDS)-0833, 2021). A site's number counts its element's sites in the structure's order.", "Spin–orbit coupling is left out, which can move the gradients at and beside Au. In our tests it moved some heavy elements' by next to nothing, and Bi's in Bi₂Se₃ by over half."], "caution": "Some of these results are doubtful; see the notes after them.", "structure": {"cell": {"a": 5.993, "b": 14.282, "c": 5.972}, "sites": [["Sc", "4c", 0, 0.0724, 0.25], ["Sc", "4c", 0, 0.4202, 0.25], ["Sc", "8d", 0.25, 0.25, 0], ["Au", "4c", 0, 0.8842, 0.25], ["Ge", "4c", 0, 0.6138, 0.25], ["O", "4c", 0, 0.2522, 0.25]], "relaxed_in": "r²SCAN", "starting_structure": "a calculated one from the Alexandria database"}, "values": {"sites": {"Sc1": {"Vzz_1e21_V_per_m2": -2.15, "asymmetry": 0.36, "isotope": "45Sc", "quadrupole_coupling_size_MHz": 11.4, "highest_NQR_line_MHz": 2.42}, "Sc2": {"Vzz_1e21_V_per_m2": 1.98, "asymmetry": 0.89, "isotope": "45Sc", "quadrupole_coupling_size_MHz": 10.5, "highest_NQR_line_MHz": 2.06}, "Sc3": {"Vzz_1e21_V_per_m2": -3.57, "asymmetry": 0.5, "isotope": "45Sc", "quadrupole_coupling_size_MHz": 19.0, "highest_NQR_line_MHz": 3.97}, "Au": {"Vzz_1e21_V_per_m2": 25.8, "asymmetry": 0.16, "Vzz_axis": "along b (towards a neighbouring Sc)", "isotope": "197Au", "quadrupole_coupling_size_MHz": 341, "highest_NQR_line_MHz": 171}, "Ge": {"Vzz_1e21_V_per_m2": -4.36, "asymmetry": 0.08, "isotope": "73Ge", "quadrupole_coupling_size_MHz": 20.7, "highest_NQR_line_MHz": 3.44}, "O": {"Vzz_1e21_V_per_m2": 3.45, "asymmetry": 0.01, "isotope": "17O", "quadrupole_coupling_size_MHz": 2.13, "highest_NQR_line_MHz": 0.64}}}, "ground_state": {"method": "r²SCAN", "program": "dft", "energy_above_hull_meV_per_atom": 78, "magnetic_order": "none"}, "notes_on_the_results": {"notes": ["By Löwdin's projections in the DFT code, Au's d orbitals hold 9.53 electrons, and dxy + dx²−y² − (dxz + dyz)/2 − dz² is +0.04, with z along the axis of Vzz. These counts move charge from anions to cations, so they compare only between sites with like neighbours, and to about 0.03 electron. A positive imbalance makes Vzz more positive, but uneven p orbitals, which aren't counted, often outweigh it.", "The gradient at Au is less sure than the known error says. Those of linear gold(I) were 11 to 38% too small, and those of square-planar gold(III) up to 1.9 mm/s off, most of all where the measured one is near zero.", "At Sc1, Sc2, Sc3, Ge and O, a coarser mesh of k-points may change the gradient by up to a quarter, or by 0.04 × 10²¹ V/m² where it is small.", "Where the asymmetry is near 1, Vzz's sign and axis say little."]}, "run_times": {"this_property": ["r²SCAN single point with electric field gradients (14 atoms, 864 k-points): 2.0 min on 4 vCPUs (Intel Xeon).", "r²SCAN single point with electric field gradients on a coarser k-mesh as a check (14 atoms, 420 k-points): 29 s on 4 vCPUs (Intel Xeon).", "r²SCAN single point (14 atoms, 420 k-points): 19 s on 16 vCPUs (AMD EPYC).", "Together these used 15 vCPU-minutes."]}}